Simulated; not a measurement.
{"formula": "Rb2Pb4O7", "space_group": "P-1", "property": "effective masses", "method": {"name": "r²SCAN without spin–orbit coupling or phonons, as the bare bands' conductivity masses, averaged over each edge's carriers at 300 K", "program": "The DFT code and BoltzTraP2 26.3.1", "known_error": "In our tests against HSE06 with spin–orbit coupling, r²SCAN's mean masses were 8% off for the electrons of 12 semiconductors and 13% off for the holes of nine, which were mostly too light."}, "notes": ["A carrier's mass is the harmonic mean over directions.", "The distance to the next band is the least at one k-point, among the states within 0.1 eV of the edge.", "Spin–orbit coupling on its heavy atoms can change the masses markedly.", "Coordinates of k are in the reciprocal axes of the conventional cell.", "The remaining notes are on the crystal's structure and ground state.", "The gap in r²SCAN is typically 20 to 30% too narrow, by our tests."], "values": {"electron_mass_mₑ": 0.87, "electron_masses_by_direction_mₑ": {"along a": 0.6, "at 13° from [01−1]": 0.81, "at 11° from [011]": 1.8}, "electron_density_of_states_mass_mₑ": 0.95, "effective_density_of_conduction_states_at_300_K_per_cm3": 2.3e+19, "conduction_bottom_at": "zone-boundary point k = (0, 0, 0.5)", "distance_to_the_next_conduction_band_eV": 1.07, "hole_mass_mₑ": 1.8, "hole_masses_by_direction_mₑ": {"at 6° from the normal to the ac plane": 0.81, "at 6° from the normal to the ab plane": 4.1, "along a": 6.7}, "hole_density_of_states_mass_mₑ": 2.3, "effective_density_of_valence_states_at_300_K_per_cm3": 8.7e+19, "valence_top_at": "Γ", "distance_to_the_next_valence_band_eV": 0.06}, "structure": {"cell": {"a": 6.685, "b": 7.393, "c": 10.446, "alpha": 101.59, "beta": 99.19, "gamma": 90.01}, "sites": [["Rb", "2i", 0.0764, 0.3309, 0.3148], ["Rb", "2i", 0.4185, 0.6685, 0.685], ["Pb", "2i", 0.0924, 0.8512, 0.3755], ["Pb", "2i", 0.2423, 0.1079, 0.9678], ["Pb", "2i", 0.2659, 0.6622, 0.0635], ["Pb", "2i", 0.4043, 0.1494, 0.6237], ["O", "2i", 0.0463, 0.8464, 0.1668], ["O", "2i", 0.1497, 0.9376, 0.5965], ["O", "2i", 0.1542, 0.3365, 0.6197], ["O", "2i", 0.2277, 0.8115, 0.9043], ["O", "2i", 0.3412, 0.6614, 0.3666], ["O", "2i", 0.3517, 0.0626, 0.4043], ["O", "2i", 0.4621, 0.1556, 0.8328]], "relaxed_in": "r²SCAN", "starting_structure": "a calculated one from the Materials Project"}, "ground_state": {"method": "r²SCAN", "program": "dft", "energy_above_hull_meV_per_atom": 0, "magnetic_order": "none"}, "run_times": {"this_property": ["r²SCAN single point with band energies, 5 runs (26 atoms, 24 k-points): from 19 s (bands at 61 k-points) to 96 s (bands at 320 k-points) on 16 vCPUs, summing to 4.0 min.", "BoltzTraP2, band interpolation and Boltzmann transport (26 atoms, 3 bands, 583 irreducible k-points): 5 s on 4 vCPUs (Intel Xeon).", "Together these used 65 vCPU-minutes."]}}